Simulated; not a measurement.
{"title": "Dissociative adsorption, on bare amorphous HfO₂: Hf(NMe₂)₄ dissociates at its bond to NMe₂", "sort": "dissociative adsorption", "process": "Steps of this sort occur in chemical vapour and atomic layer deposition. These molecules and this surface are one of many combinations that were calculated for comparison, and need not be a working process.", "equation": "Hf(NMe₂)₄ → Hf(NMe₂)₃* + NMe₂*", "notation": "A star marks what is bound to the surface. NMe₂ is dimethylamido.", "surface": "bare amorphous HfO₂", "molecules": ["Hf(NMe₂)₄, tetrakis(dimethylamido)hafnium (TDMAH)"], "series": [{"series": "on several surfaces: Hf(NMe₂)₄ dissociates at its bond to NMe₂", "what_changes": "the surface", "here": "bare amorphous HfO₂"}, {"series": "on bare amorphous HfO₂: M(NMe₂)₄ dissociates at its bond to NMe₂", "what_changes": "the central atom M", "here": "Hf"}, {"series": "on bare amorphous HfO₂: HfL₄ dissociates at its bond to L", "what_changes": "the ligand L", "here": "NMe₂"}], "method": {"slab": "The slab was cut from a glass that the learned potential PET-MAD-S 1.6 quenched from the melt, and that r²SCAN+rVV10 relaxed to zero stress. Its lower part is held, and carries three split water molecules. That potential placed the water, and annealed the slab, and r²SCAN+rVV10 then chose among several forms. This is one patch of 1.2 nm² of one glass, whose sites differ from each other and from other patches'. For this record DFT relaxed all but the 49 held atoms of the slab's 93 (Hf₂₈H₆O₅₉), in a periodic cell of 11.05 by 10.82 Å at 92° (1.19 nm²) that is 30 Å high. Any DFT that went into making the slab beforehand, as for its lattice constants, was done in our DFT code, another plane-wave PAW code.", "dft": "Plane-wave PAW DFT in VASP 6.6.1, with a cutoff of 500 eV, the Γ point alone, Gaussian smearing of 0.01 eV and a dipole correction. Each gas is one molecule in a box, at the same cutoff. The PAW datasets are VASP's C_GW_new, H_GW, Hf_sv_GW, N_GW_new and O_GW_new, whose projectors are applied in real space on slabs. Structures were converged on r²SCAN+rVV10's own forces, to 0.03 eV/Å unless a doubt says otherwise, by our optimiser, in which a learned potential only chooses the next point. Each energy is then a single point from a fresh start, with its total moment held at a whole number. Where a closed shell on a slab had orbitals that polarise easily, or a narrow gap, a start with opposed moments was tried too, and a triplet if that won, if the gap was narrow or, in r²SCAN+rVV10, if one atom had filled and empty levels close together. A molecule with a small gap was tried at other total moments. Other methods began from r²SCAN+rVV10's moments, and on a slab kept an open shell's total. The lowest state is given, and that search can miss a lower one. The values in HSE06-D3(BJ), rev-vdW-DF2 and RPBE are such single points on r²SCAN+rVV10's structures, and not those methods' own minima or saddles. RPBE has no dispersion term, so can put a state that dispersion binds, as it does a large adsorbed molecule, far too high. Short launches in RPBE start each run, seed its spins, and print the charges of r²SCAN+rVV10's orbitals, which they then hold still. Their energies and forces, of which VASP can warn, aren't used.", "search": "Paths were searched with the potential PET-MAD (PET-MAD-S 1.6, learned from r²SCAN without spin), with D3(BJ) added. From 16 choices of reacting atoms it relaxed 224 poses with the bonds half made, tried to climb from 41 of them to saddles, and drove the bonds from 20 other starts, and found 13 paths, repeats included. The choices were of these sorts: with the molecule's Hf brought to an O atom bonded to two Hf, and its N to a Hf atom bonded to five O, across the bond between those; with the molecule's Hf brought to an O atom bonded to two Hf, and its N to a Hf atom bonded to five O; with the molecule's Hf brought to an O atom bonded to two Hf, and its N to a Hf atom bonded to six O, across the bond between those; with the molecule's Hf brought to an O atom bonded to two Hf, and its N to a Hf atom bonded to six O; with the molecule's Hf brought to an O atom bonded to three Hf, and its N to a Hf atom bonded to five O, across the bond between those; with the molecule's Hf brought to an O atom bonded to three Hf, and its N to a Hf atom bonded to five O; with the molecule's Hf brought to an O atom bonded to three Hf, and its N to a Hf atom bonded to six O, across the bond between those; with the molecule's Hf brought to an O atom bonded to three Hf, and its N to a Hf atom bonded to six O. A second learned potential made 184 further searches for saddles and relaxed 200 poses of the adsorbed gas. 3 of the lowest paths were then tried in DFT. The record gives one that runs downhill from the gas if there is one, and otherwise the lowest, preferring those without side reactions. Each saddle has a negative curvature in DFT, and was followed down on both sides. A lower path, or another reaction altogether, may exist. Any barrier between the gas and the path's start wasn't searched for in DFT.", "zero_point_terms": "They are harmonic, from the vibrations of 16 atoms at and around the reacting bonds, with all the others held. Each is for r²SCAN+rVV10's own states, and needn't suit a method whose value is between others. None is given for a value whose free molecule isn't wholly among those atoms. DFT's are from central differences of 0.03 Å, which soften the turning of an X–H, so that a free H₂'s or HF's reads up to about 200i cm⁻¹. "}, "known_errors": ["This sort of step missed our check against measurements. Against 2 measured activation energies of water's and methanol's sticking on Si(001), with zero-point terms added, r²SCAN+rVV10 was off by 0.45 eV on average (123% of their mean size), and too low in each. On the same structures the error was 0.27 eV (74%) in HSE06-D3(BJ), 0.33 eV (92%) in rev-vdW-DF2, 0.15 eV (40%) in RPBE. An apparent activation energy of sticking is only a rough measure of the saddle's energy from the gas. No precursor was checked. These checks, and any counts of repeated searches, are from calculations in our DFT code, another code. On our DFT code's structures for 81 cases, VASP's barriers and energies differed from that code's by a mean 0.016 eV in r²SCAN+rVV10 (1.4% of their mean size), by 0.009 eV or less in HSE06-D3(BJ) and RPBE (under 1%), and by 0.031 eV in rev-vdW-DF2 (3%). In the 38 quickest of 64 cases that were repeated whole, r²SCAN+rVV10's values differed by a median 0.013 eV (1%). But three of those searches ended with another path or site, and had values up to fourfold, or 1.5 eV, apart.", "In 97 random steps of this kind, searched with one potential, a second search with twice the tries found a path more than 0.1 eV lower, or one with no barrier, in 16, where barriers averaged 0.9 eV. Three slower ones hadn't ended, and neither search can find a mechanism that wasn't among its routes.", "In our DFT code, a finer k-mesh moved barriers and reaction energies by under 0.01 eV on average (under 1%), and by 0.17 eV at most.", "Energies are electronic ones, extrapolated to no smearing, with no zero-point, thermal or entropy terms and no spin–orbit coupling. They hold for this slab and coverage, and the slab's size wasn't varied for this case."], "doubts": ["Some of these results are doubtful; see the notes after them."], "reacting_bonds": {"site_and_mechanism": "with the molecule's Hf brought to an O atom bonded to two Hf, and its N to a Hf atom bonded to five O", "bonds_to_form": ["Hf94–O82", "N96–Hf84"], "bonds_to_break": ["Hf94–N96"]}, "outcome": "One saddle was found on the path.", "values": [{"quantity": "barrier, for a later part of the step", "definition": "The energy of the saddle less that of the path's start.", "eV": {"r²SCAN+rVV10": 0.93, "HSE06-D3(BJ)": 0.92, "rev-vdW-DF2": 0.87, "RPBE": 0.57}, "agreement": "The slab's 3 methods with dispersion span 0.06 eV, or 6% of r²SCAN+rVV10's value.", "zero_point_term_to_add_eV": {"r²SCAN+rVV10": -0.02}}, {"quantity": "saddle's energy from the gas, for a later part of the step", "definition": "The energy of the saddle less that of the reactants apart. It's negative where the saddle lies below the gas's level.", "eV": {"r²SCAN+rVV10": -3.05, "HSE06-D3(BJ)": -3.16, "rev-vdW-DF2": -2.56, "RPBE": -0.22}, "agreement": "The slab's 3 methods with dispersion agree on the sign, and span 0.60 eV, or 20% of r²SCAN+rVV10's value. RPBE, without dispersion, has the same sign as r²SCAN+rVV10."}, {"quantity": "reverse barrier, for a part of the step", "definition": "The energy of the saddle less that of the path's end.", "eV": {"r²SCAN+rVV10": 0.11, "HSE06-D3(BJ)": 0.17, "rev-vdW-DF2": 0.08, "RPBE": 0.04}, "agreement": "The slab's 3 methods with dispersion span 0.09 eV, or 82% of r²SCAN+rVV10's value.", "zero_point_term_to_add_eV": {"r²SCAN+rVV10": -0.02}}, {"quantity": "reaction energy", "definition": "The energy of the path's end less that of the reactants apart. It's negative where the step releases energy. The product is the minimum in which this path ends, and may not be the lowest.", "eV": {"r²SCAN+rVV10": -3.15, "HSE06-D3(BJ)": -3.33, "rev-vdW-DF2": -2.65, "RPBE": -0.27}, "agreement": "The slab's 3 methods with dispersion agree on the sign, and span 0.68 eV, or 22% of r²SCAN+rVV10's value. RPBE, without dispersion, has the same sign as r²SCAN+rVV10."}, {"quantity": "reaction energy to the lowest product found", "definition": "The same equation's energy, to the lowest product of a separate search over sites and conformers, which a learned potential proposed and DFT relaxed. No path to that product was calculated. This case's series take this value. Its route or site, before it relaxed: with the molecule's Hf brought to an O atom bonded to two Hf, and its N to a Hf atom bonded to five O. In it O82 is bonded to Hf94, Hf64 and Hf74; Hf84 is bonded to O81, N105, O68, O78, O83 and O54; Hf94 is bonded to O82, N96, O72, N123 and N114; N105 is bonded to C106, C104 and Hf84.", "eV": {"r²SCAN+rVV10": -4.52, "HSE06-D3(BJ)": -4.68, "rev-vdW-DF2": -3.88, "RPBE": -0.9}, "agreement": "The slab's 3 methods with dispersion agree on the sign, and span 0.80 eV, or 18% of r²SCAN+rVV10's value. RPBE, without dispersion, has the same sign as r²SCAN+rVV10."}], "notes": ["No rate is given, since the barrier or the vibrations that were calculated don't support one.", "HSE06-D3(BJ)'s exact exchange is on VASP's coarser grid (PRECFOCK = Fast). "], "states": {"about": "All of these are r²SCAN+rVV10's, unless a key names another method. An atom's number is its place in the cell, and a bonded neighbour is any atom within about 1.3 times the sum of the covalent radii, which at a saddle can be a mere contact. Energies count from the surface before the step, with any arriving gas far away. An imaginary wavenumber is from DFT's curvature along a direction that the optimiser's model gave, so its size is roughly a lower limit. A slab's gap and edges are those of the whole thin slab at its k-points, surface states and underside included, so they aren't the material's own. Where a molecule has no bound empty level, its LUMO is a state of its box. The dipole is the whole cell's, and is positive where its positive end is on top. Bader's charges are from VASP's smooth valence density, in basins that critic2 found, and in tests lay up to 0.23 e from those of our DFT code (about 6% of Si's, and 10% of H's). ", "in_order": [{"state": "the surface before the step", "is": "a minimum", "bonded_neighbours_Å": {"O82": "Hf64 1.97, Hf74 2.01", "Hf84": "O68 2.01, O83 2.02, O54 2.03, O81 2.06, O78 2.21"}, "bader_charges_e": {"O82": -1.22, "Hf84": 2.6}, "gap_eV": {"r²SCAN+rVV10": 4.25, "HSE06-D3(BJ)": 5.28}, "band_edges_from_the_vacuum_eV": {"r²SCAN+rVV10": {"highest_filled": -7.09, "lowest_empty": -2.84}, "HSE06-D3(BJ)": {"highest_filled": -7.8, "lowest_empty": -2.52}}, "dipole_e_Å": -0.38}, {"state": "the arriving gas", "is": "a molecule of HfC₈H₂₄N₄", "lengths_Å": {"Hf94–N96": 2.04}, "bonded_neighbours_Å": {"Hf94": "N105 2.03, N123 2.03, N114 2.04, N96 2.04", "N96": "C97 1.45, C95 1.45, Hf94 2.04"}, "bader_charges_e": {"Hf94": 2.32, "N96": -1.31}, "homo_lumo_gap_eV": {"r²SCAN+rVV10": 4.39, "HSE06-D3(BJ)": 4.76}}, {"state": "the path's start", "is": "a minimum", "energy_eV": -3.97, "lengths_Å": {"Hf94–O82": 1.99, "N96–Hf84": 2.22, "Hf94–N96": 2.48}, "bonded_neighbours_Å": {"O82": "Hf94 1.99, Hf64 2.08, Hf74 2.20", "Hf84": "O81 2.03, O68 2.05, O83 2.15, O78 2.20, O54 2.20, N96 2.22", "Hf94": "O82 1.99, N123 2.02, N114 2.03, N105 2.28, N96 2.48", "N96": "C95 1.48, C97 1.49, Hf84 2.22, Hf94 2.48"}, "bader_charges_e": {"O82": -1.3, "Hf84": 2.61, "Hf94": 2.41, "N96": -1.29, "sum over the atoms from the gas": 0.11}, "gap_eV": {"r²SCAN+rVV10": 3.2, "HSE06-D3(BJ)": 4.16}, "dipole_e_Å": 0.35, "other_bonds_since_the_reactants": "Hf74–N105 formed"}, {"state": "the saddle", "is": "a saddle", "energy_eV": -3.05, "lengths_Å": {"Hf94–O82": 1.99, "N96–Hf84": 2.11, "Hf94–N96": 3.4}, "angles_deg": {"N96–Hf94–O82": 77, "Hf94–N96–Hf84": 116}, "bonded_neighbours_Å": {"O82": "Hf94 1.99, Hf64 2.10, Hf74 2.19", "Hf84": "O81 2.05, O68 2.07, O83 2.17, O78 2.20, O54 2.24, N96 2.11", "Hf94": "O82 1.99, N114 2.01, N123 2.08, N105 2.11, C106 2.79", "N96": "C95 1.46, C97 1.46, Hf84 2.11"}, "bader_charges_e": {"O82": -1.32, "Hf84": 2.6, "Hf94": 2.4, "N96": -1.28, "sum over the atoms from the gas": 0.15}, "gap_eV": {"r²SCAN+rVV10": 3.12, "HSE06-D3(BJ)": 4.04}, "dipole_e_Å": 0.47, "other_bonds_since_the_reactants": "Hf74–N105 formed"}, {"state": "the path's end", "is": "a minimum", "energy_eV": -3.15, "lengths_Å": {"Hf94–O82": 1.97, "N96–Hf84": 2.04, "Hf94–N96": 4.34}, "bonded_neighbours_Å": {"O82": "Hf94 1.97, Hf64 2.16, Hf74 2.24", "Hf84": "N96 2.04, O81 2.05, O68 2.09, O83 2.18, O78 2.19, O54 2.26", "Hf94": "O82 1.97, N114 2.01, N123 2.06, N105 2.08, C106 2.82", "N96": "C95 1.44, C97 1.45, Hf84 2.04"}, "bader_charges_e": {"O82": -1.31, "Hf84": 2.58, "Hf94": 2.38, "N96": -1.3, "sum over the atoms from the gas": 0.17}, "gap_eV": {"r²SCAN+rVV10": 2.83, "HSE06-D3(BJ)": 3.75}, "dipole_e_Å": 0.57, "other_bonds_since_the_reactants": "Hf74–N105 formed"}]}, "structures": {"about": "Positions in Å of the reacting groups and the atoms that hold them, with the vacuum along +z. The slab is periodic in its plane, so two bonded atoms may be printed a cell apart. The minima and saddles are r²SCAN+rVV10's.", "the path's start": "O54 0.47 6.84 13.95; Hf64 2.31 10.09 14.73; O68 3.07 8.12 14.26; Hf74 4.64 11.86 16.45; O78 0.95 4.95 15.84; O81 3.43 5.32 15.30; O82 3.17 10.23 16.62; O83 0.98 8.63 15.81; Hf84 2.06 6.80 15.47; Hf94 3.34 9.33 18.38; C95 3.36 6.09 18.21; N96 2.48 7.13 17.63; C97 1.16 6.94 18.28; H98 3.44 6.22 19.30; H99 2.97 5.08 18.03; H100 4.37 6.16 17.80; H101 0.77 5.93 18.08; H102 0.44 7.67 17.91; H103 1.24 7.06 19.37; C104 3.18 12.29 19.22; N105 4.23 11.40 18.69; C106 5.41 11.55 19.54; H107 3.53 13.32 19.26; H108 2.30 12.27 18.57; H109 2.87 11.97 20.22; H110 6.22 10.91 19.20; H111 5.18 11.30 20.59; H112 5.77 12.59 19.54; C113 0.63 10.12 19.09; N114 1.83 9.56 19.71; C115 1.63 9.38 21.13; H116 0.76 10.24 18.01; H117 0.38 11.11 19.51; H118 -0.24 9.46 19.24; H119 2.53 8.97 21.60; H120 1.39 10.33 21.63; H121 0.80 8.68 21.33; C122 5.24 8.17 20.39; N123 5.08 8.49 18.99; C124 6.29 8.23 18.24; H125 4.33 8.39 20.95; H126 5.47 7.10 20.54; H127 6.06 8.75 20.85; H128 6.13 8.45 17.18; H129 7.12 8.87 18.58; H130 6.59 7.18 18.34", "the saddle": "O54 0.45 6.85 13.95; Hf64 2.30 10.08 14.75; O68 3.07 8.13 14.28; Hf74 4.69 11.88 16.41; O78 0.92 4.95 15.84; O81 3.41 5.27 15.33; O82 3.05 10.45 16.68; O83 0.97 8.65 15.81; Hf84 2.06 6.81 15.50; Hf94 2.66 10.31 18.63; C95 3.50 6.32 18.18; N96 2.42 7.08 17.57; C97 1.21 6.91 18.36; H98 3.64 6.61 19.23; H99 3.30 5.23 18.19; H100 4.45 6.48 17.66; H101 0.88 5.86 18.39; H102 0.39 7.50 17.94; H103 1.37 7.24 19.40; C104 4.79 12.43 19.66; N105 4.53 11.29 18.77; C106 5.40 10.16 19.15; H107 5.83 12.77 19.54; H108 4.13 13.25 19.40; H109 4.65 12.15 20.71; H110 5.10 9.24 18.63; H111 5.36 9.99 20.23; H112 6.43 10.35 18.84; C113 0.66 12.63 18.09; N114 1.44 11.86 19.03; C115 1.42 12.46 20.35; H116 0.57 12.11 17.14; H117 1.12 13.63 17.91; H118 -0.35 12.83 18.48; H119 2.07 11.92 21.04; H120 1.79 13.50 20.30; H121 0.41 12.48 20.77; C122 1.30 9.31 21.08; N123 2.59 9.21 20.40; C124 3.43 8.32 21.16; H125 0.58 9.92 20.52; H126 0.84 8.31 21.21; H127 1.40 9.74 22.09; H128 4.39 8.14 20.67; H129 3.64 8.73 22.16; H130 2.95 7.34 21.31", "the path's end": "O54 0.44 6.86 13.94; Hf64 2.29 10.08 14.79; O68 3.08 8.14 14.27; Hf74 4.75 11.96 16.34; O78 0.92 4.95 15.80; O81 3.43 5.27 15.26; O82 2.96 10.67 16.76; O83 0.99 8.65 15.81; Hf84 2.07 6.78 15.50; Hf94 2.64 11.08 18.66; C95 3.62 6.51 18.24; N96 2.45 6.90 17.50; C97 1.27 6.98 18.35; H98 3.79 7.16 19.11; H99 3.55 5.47 18.63; H100 4.52 6.56 17.61; H101 1.17 6.07 18.96; H102 0.36 7.06 17.75; H103 1.30 7.85 19.02; C104 5.34 12.60 19.51; N105 4.66 11.52 18.80; C106 5.28 10.23 19.13; H107 6.39 12.69 19.17; H108 4.84 13.55 19.30; H109 5.35 12.42 20.59; H110 4.72 9.40 18.66; H111 5.31 10.07 20.21; H112 6.30 10.17 18.72; C113 0.99 13.70 17.99; N114 1.59 12.78 18.92; C115 1.72 13.36 20.25; H116 0.69 13.15 17.09; H117 1.68 14.53 17.74; H118 0.08 14.17 18.38; H119 2.21 12.65 20.93; H120 2.33 14.28 20.22; H121 0.74 13.61 20.68; C122 0.68 10.04 20.68; N123 2.06 9.87 20.22; C124 2.71 8.88 21.05; H125 0.16 10.80 20.09; H126 0.11 9.10 20.59; H127 0.65 10.35 21.73; H128 3.74 8.69 20.73; H129 2.74 9.21 22.11; H130 2.18 7.92 21.04"}, "notes_on_the_results": {"doubts": ["At the path's start Hf94–N96 lengthened by over a fifth already. No saddle was located for that, and one may lie higher.", "At the saddle none of the step's own bonds is clearly forming or breaking: each is either well beyond a bond's length or little changed by the unstable mode, in which H118 moves most. So it's either a very loose saddle or that of another motion on the way, such as a group's turning. Values that rest on it are this path's, and a better path may lie lower."]}, "run_times": ["search for the step's paths with the learned potential PET-MAD and D3(BJ) (130 atoms): 8,779 s on 16 vCPUs (AMD EPYC).", "first guesses at the step's saddles with the learned potential PET-MAD and D3(BJ) (130 atoms): 677 s on 16 vCPUs (AMD EPYC).", "searches for saddles and their ends with a learned potential, and not DFT, 3 runs (130 atoms): 56 to 346 s each on one shared H100.", "turning groups about their bonds, with no energies: 3 s on 4 vCPUs (AMD EPYC).", "relaxations with a learned potential, and not DFT, 2 runs (130 atoms): 57 to 67 s each on one shared H100.", "checks of the proposed structures with the learned potential PET-MAD and D3(BJ), 2 runs (130 atoms): 30 to 505 s each on 8 vCPUs (AMD EPYC, Intel Xeon).", "r²SCAN+rVV10 relaxation in VASP, with the learned potential PET-MAD choosing the steps, 9 runs (93 to 130 atoms): 435 to 2,556 s each on 32 vCPUs (AMD EPYC, Intel Xeon).", "r²SCAN+rVV10 single point in VASP, after a rough start in RPBE, 12 runs (93 to 130 atoms): 344 to 1,349 s each on 32 vCPUs (AMD EPYC, Intel Xeon).", "r²SCAN+rVV10 relaxation of a molecule in VASP, with the learned potential PET-MAD choosing the steps, 3 runs (37 atoms): 3,322 to 5,368 s each on 8 vCPUs (AMD EPYC).", "r²SCAN+rVV10 single point of a molecule in VASP, after a rough start in RPBE (37 atoms): 331 s on 8 vCPUs (AMD EPYC).", "r²SCAN+rVV10 search for saddles and their ends in VASP, with the learned potential PET-MAD choosing the steps (130 atoms): 14,461 s on 32 vCPUs (AMD EPYC).", "search for the lowest product with the learned potential PET-MAD and D3(BJ) (130 atoms): 1,165 s on 16 vCPUs (AMD EPYC).", "rev-vdW-DF2 single point in VASP, after a rough start in RPBE, 5 runs (93 to 130 atoms): 361 to 1,459 s each on 16 vCPUs (AMD EPYC).", "RPBE single point in VASP, after a rough start in RPBE, 5 runs (93 to 130 atoms): 286 to 1,215 s each on 16 vCPUs (AMD EPYC, Intel Xeon).", "HSE06-D3(BJ) single point in VASP, after a rough start in RPBE, 5 runs (93 to 130 atoms): 1,289 to 3,598 s each on 32 vCPUs (AMD EPYC, Intel Xeon).", "rev-vdW-DF2 single point of a molecule in VASP, after a rough start in RPBE (37 atoms): 6,854 s on 8 vCPUs (Intel Xeon).", "RPBE single point of a molecule in VASP, after a rough start in RPBE (37 atoms): 2,808 s on 8 vCPUs (Intel Xeon).", "HSE06-D3(BJ) single point of a molecule in VASP, after a rough start in RPBE (37 atoms): 246 s on 8 vCPUs (AMD EPYC).", "r²SCAN+rVV10 force constants by finite differences in VASP, 4 runs (93 to 130 atoms): 5,663 to 13,225 s each on 32 vCPUs (AMD EPYC, Intel Xeon).", "r²SCAN+rVV10 force constants by finite differences in VASP (37 atoms): 6,037 s on 8 vCPUs (AMD EPYC)."]}